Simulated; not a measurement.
{"material": "amorphous SiO₂/largely crystalline HfO₂ with an oxide layer of 75% Lu and 25% Ti", "family": "dipole layers between amorphous silica and largely crystalline hafnia", "design": {"dopant": "Lu", "codopant": "Ti", "share": 25}, "added_cations_1e14_per_cm2": {"Lu": 5.44, "Ti": 1.81}, "method": "Learned potentials made this structure. NEP89 quenched the two films, and PET-MAD relaxed them, and then, with every mass set to 25 u, melted the middle of the stack at 5000 K, held it at 3200 K for 4.5 ps, cooled it to 1400 K in 9 ps and then to 100 K, and relaxed it. r²SCAN at 500 eV (PAW, Γ point, dipole correction) then relaxed it for up to 12 steps, towards 0.12 eV/Å. Atoms tagged 0 stayed where the potentials put them, and those tagged 2 moved as one body. The undoped stacks' and crystalline oxides' values were calculated beforehand in the DFT code, with the same PAW files. A threshold shift is the vacuum step of a blank, which is the same stack with a layer of HfO₂, less this stack's.", "check_against_measurements": "This method missed its check: for six elements, differences between mean shifts were 0.32 V off, where 0.25 was allowed and predicting no change gives 0.44. That supports a large change's direction, and not its size. The other quantities are unchecked. No measured shift was compared for Lu. Measured with Ti alone, in other stacks: about +0.25 V for 1 nm of its oxide (Maeng et al., Applied Physics Letters 96, 082905, 2010).", "limits": "There is no silicon channel, gate metal or fixed charge, and the layer was put at the interface by hand. The potentials have no explicit long-range electrostatics. PET-MAD's energies favour large dipoles more than r²SCAN's do, so it probably exaggerates differences between layers. The slab's free faces can set its gap. The melt's height is fixed by an assumed volume for each oxide, which the added thickness mostly repeats.", "note": "This is one small glass. Its step scatters from glass to glass by 0.6 to 1.2 V, depending on the layer, so only the mean of many is a prediction. A state's shares are as the DFT code divides it among the atoms, and another division would give other shares.", "zero_of_the_shifts": "The blank only adds HfO₂ to HfO₂, which should shift nothing, yet its vacuum step lies 0.26 ± 0.05 V from that of the stack with no layer, for an unknown cause. So the zero of these shifts is unsure by about that much, and those from the blank were mostly more negative than the measured ones. This layer's mean shift is negative from the blank and positive from the stack with no layer, so the calculation doesn't show which way it moves a threshold.", "threshold_shift_of_all_cells_V": {"mean": -0.221, "standard_error": 0.071, "cells": 128, "mean_from_the_stack_with_no_layer": 0.044}, "r2SCAN": {"vacuum_step_hafnia_less_silica_eV": -0.645, "slab_gap_eV": 3.836, "highest_filled_state_shares": {"O": 0.84, "Si": 0.01, "Hf": 0.03, "Lu": 0.12, "Ti": 0.0}, "lowest_empty_state_shares": {"O": 0.25, "Si": 0.02, "Hf": 0.03, "Lu": 0.01, "Ti": 0.69}, "threshold_shift_V": -1.146, "largest_force_left_eV_per_angstrom": 0.099, "dopants": {"Lu": {"effective_coordination_number": 5.12, "oxygen_bond_angstrom": 2.165, "share_of_its_oxygens_on_Si": 0.36, "share_of_its_oxygens_on_Hf": 0.6}, "Ti": {"effective_coordination_number": 3.76, "oxygen_bond_angstrom": 1.801, "share_of_its_oxygens_on_Si": 0.62, "share_of_its_oxygens_on_Hf": 0.12}}, "Si_O_Si_bridges": 40, "oxygens_on_one_Si": 16, "O_O_bonds": 0}, "structure_from_the_learned_potentials": {"cell_angstrom": [10.5, 10.5, 29.0], "elements": "O O Si O Si O Si O O O O Si O Si O O Si O O O O O O Si O O O O Si O O O Si Si Si O O Si O O Si O Si O O Si Si O O Si O Si Si O Si Si O O O O O O O O O O O Si O O Si Si Hf O O Hf O Hf Hf O O O O O O Hf O Hf O O O O O Hf Hf O Hf Hf O O Hf Hf O O Hf Hf Hf O O Hf O Hf O O O O O O Hf Hf O O O Hf O Hf O O O O O O O O O O O O Hf O O O Hf Hf Lu O O Ti Lu O O O Lu O Lu O O O O O Lu O O Lu Ti", "tags": "111000110001001010101111110011110111101001001100010100001011100110110101222222112212222211212222122111211211212111222212121211211121111121121121111111111111111111111", "positions_angstrom": [[7.812, 3.146, 10.336], [3.318, 5.713, 9.802], [8.486, 6.313, 10.5], [10.055, 2.446, 8.957], [4.059, 4.326, 6.007], [10.076, 6.903, 7.798], [2.382, 6.723, 10.679], [6.406, 9.915, 14.894], [9.13, 8.247, 5.92], [6.52, 6.773, 7.761], [8.006, 0.011, 5.852], [4.536, 0.506, 11.87], [5.602, 4.932, 5.941], [1.937, 6.441, 5.699], [1.194, 7.328, 9.735], [5.473, 0.71, 6.589], [4.815, 8.056, 11.316], [7.048, 4.171, 7.993], [5.037, 6.766, 12.262], [9.766, 10.467, 7.705], [9.358, 0.511, 10.259], [5.643, 8.019, 9.93], [4.037, 0.886, 10.372], [2.83, 1.515, 9.473], [5.141, 3.819, 9.657], [8.962, 6.702, 11.956], [3.003, 5.303, 5.161], [2.064, 6.485, 7.324], [0.147, 1.128, 11.106], [6.411, 4.684, 13.238], [2.69, 3.132, 9.607], [3.249, 8.067, 10.964], [3.913, 1.186, 6.433], [5.238, 5.763, 13.532], [6.7, 4.164, 9.574], [5.811, 1.414, 12.328], [1.809, 5.999, 11.948], [9.46, 9.825, 6.215], [7.041, 5.526, 10.371], [7.665, 1.368, 8.046], [1.809, 9.397, 5.956], [8.214, 7.622, 9.563], [6.841, 5.403, 6.938], [6.835, 9.361, 7.965], [8.127, 7.582, 16.021], [9.474, 3.455, 10.104], [6.793, 7.977, 8.82], [0.389, 10.054, 5.431], [3.007, 0.001, 5.724], [3.028, 8.556, 16.621], [3.948, 2.685, 5.714], [3.664, 4.323, 9.102], [1.074, 7.456, 8.159], [0.328, 6.162, 5.394], [9.141, 1.09, 8.721], [9.542, 6.713, 6.272], [2.746, 9.405, 18.02], [3.537, 4.511, 7.487], [3.385, 0.64, 12.999], [1.949, 3.883, 15.632], [9.57, 5.061, 10.011], [3.166, 1.264, 7.879], [1.465, 8.93, 7.519], [10.204, 2.751, 11.391], [5.164, 9.491, 11.991], [2.218, 7.992, 5.194], [0.385, 0.549, 12.593], [3.529, 3.978, 15.257], [8.254, 5.712, 6.158], [1.466, 0.94, 10.167], [6.946, 0.243, 7.095], [9.886, 0.607, 13.918], [9.843, 8.894, 23.402], [2.84, 2.396, 21.833], [8.089, 4.8, 23.829], [8.092, 0.986, 22.314], [9.838, 2.398, 21.83], [4.591, 0.986, 22.317], [4.463, 5.724, 18.15], [8.132, 1.257, 20.136], [2.84, 7.644, 21.817], [1.092, 10.038, 23.834], [1.014, 3.702, 20.068], [8.095, 10.042, 23.835], [9.842, 5.117, 22.014], [6.342, 8.895, 23.406], [6.34, 10.371, 22.024], [1.093, 6.232, 22.297], [4.524, 4.574, 16.396], [8.07, 6.543, 20.13], [4.588, 10.042, 23.839], [9.761, 6.447, 18.11], [9.847, 7.644, 21.814], [2.842, 3.65, 23.415], [6.341, 3.653, 23.41], [8.089, 2.356, 23.786], [2.722, 2.557, 19.668], [9.84, 3.65, 23.412], [9.843, 10.371, 22.018], [1.997, 1.739, 17.9], [1.028, 10.433, 18.494], [7.976, 5.374, 18.337], [4.593, 2.354, 23.79], [4.598, 1.783, 20.032], [6.329, 8.063, 19.702], [1.092, 0.985, 22.312], [9.906, 2.629, 19.607], [1.057, 9.02, 19.921], [1.091, 7.596, 23.772], [9.833, 7.785, 19.701], [1.092, 4.794, 23.83], [0.671, 2.482, 16.393], [2.662, 6.715, 18.371], [4.223, 7.454, 16.776], [6.342, 5.118, 22.009], [8.094, 7.602, 23.768], [6.337, 2.397, 21.83], [2.843, 5.114, 22.016], [2.944, 8.072, 19.803], [8.092, 6.235, 22.295], [3.8, 9.634, 15.626], [4.593, 4.799, 23.831], [6.376, 6.7, 18.099], [2.841, 8.893, 23.405], [1.057, 1.135, 20.16], [10.043, 8.152, 15.914], [1.087, 2.351, 23.787], [4.631, 6.503, 20.104], [0.918, 6.504, 20.248], [5.978, 4.164, 18.57], [6.343, 7.647, 21.816], [6.923, 2.222, 14.673], [10.296, 3.708, 17.742], [9.882, 1.2, 18.013], [8.273, 3.817, 19.63], [6.854, 1.627, 17.934], [4.595, 7.601, 23.768], [1.575, 8.124, 16.11], [6.457, 2.571, 19.689], [2.841, 10.369, 22.021], [4.125, 2.41, 15.219], [4.642, 9.062, 19.967], [4.592, 6.233, 22.295], [8.136, 10.487, 18.47], [6.195, 3.094, 16.48], [3.874, 4.92, 13.954], [9.098, 4.308, 13.534], [6.772, 0.66, 13.804], [6.128, 8.26, 16.163], [9.867, 9.718, 14.729], [8.183, 9.1, 19.954], [9.868, 9.192, 17.897], [1.152, 5.247, 18.582], [5.935, 6.656, 14.684], [7.685, 3.103, 12.776], [9.96, 1.887, 14.916], [7.693, 4.609, 16.464], [6.607, 9.34, 17.987], [1.7, 0.872, 15.442], [3.183, 4.212, 18.735], [7.993, 5.806, 14.74], [8.461, 0.825, 13.09], [10.118, 6.58, 14.721], [0.037, 5.693, 12.933], [3.296, 0.718, 14.84]]}, "structure_after_r2SCAN": {"cell_angstrom": [10.5, 10.5, 29.0], "elements": "O O Si O Si O Si O O O O Si O Si O O Si O O O O O O Si O O O O Si O O O Si Si Si O O Si O O Si O Si O O Si Si O O Si O Si Si O Si Si O O O O O O O O O O O Si O O Si Si Hf O O Hf O Hf Hf O O O O O O Hf O Hf O O O O O Hf Hf O Hf Hf O O Hf Hf O O Hf Hf Hf O O Hf O Hf O O O O O O Hf Hf O O O Hf O Hf O O O O O O O O O O O O Hf O O O Hf Hf Lu O O Ti Lu O O O Lu O Lu O O O O O Lu O O Lu Ti", "tags": "111000110001001010101111110011110111101001001100010100001011100110110101222222112212222211212222122111211211212111222212121211211121111121121121111111111111111111111", "positions_angstrom": [[7.805, 3.175, 10.329], [3.297, 5.753, 9.765], [8.51, 6.33, 10.478], [10.055, 2.446, 8.957], [4.059, 4.326, 6.007], [10.076, 6.903, 7.798], [2.377, 6.756, 10.661], [6.263, 10.14, 14.903], [9.13, 8.247, 5.92], [6.52, 6.773, 7.761], [8.006, 0.011, 5.852], [4.498, 0.562, 11.864], [5.602, 4.932, 5.941], [1.937, 6.441, 5.699], [1.162, 7.333, 9.735], [5.473, 0.71, 6.589], [4.787, 8.12, 11.263], [7.048, 4.171, 7.993], [5.046, 6.801, 12.146], [9.766, 10.467, 7.705], [9.351, 0.508, 10.25], [5.608, 8.067, 9.88], [4.031, 0.93, 10.354], [2.818, 1.546, 9.466], [5.133, 3.871, 9.662], [8.998, 6.7, 11.932], [3.003, 5.303, 5.161], [2.064, 6.485, 7.324], [0.125, 1.149, 11.1], [6.51, 4.817, 13.188], [2.678, 3.161, 9.595], [3.22, 8.117, 10.92], [3.913, 1.186, 6.433], [5.274, 5.844, 13.436], [6.695, 4.192, 9.575], [5.749, 1.495, 12.33], [1.849, 6.035, 11.947], [9.46, 9.825, 6.215], [7.054, 5.562, 10.343], [7.665, 1.368, 8.046], [1.809, 9.397, 5.956], [8.214, 7.652, 9.565], [6.841, 5.403, 6.938], [6.835, 9.361, 7.965], [7.992, 7.743, 15.992], [9.456, 3.473, 10.076], [6.793, 7.977, 8.82], [0.389, 10.054, 5.431], [3.007, 0.001, 5.724], [2.887, 8.702, 16.562], [3.948, 2.685, 5.714], [3.657, 4.352, 9.104], [1.074, 7.456, 8.159], [0.328, 6.162, 5.394], [9.141, 1.09, 8.721], [9.542, 6.713, 6.272], [2.59, 9.602, 17.926], [3.537, 4.511, 7.487], [3.312, 0.71, 12.957], [1.9, 4.016, 15.393], [9.561, 5.073, 9.952], [3.166, 1.264, 7.879], [1.465, 8.93, 7.519], [10.146, 2.772, 11.389], [5.119, 9.545, 11.958], [2.218, 7.992, 5.194], [0.357, 0.572, 12.585], [3.5, 4.098, 15.132], [8.254, 5.712, 6.158], [1.449, 0.986, 10.164], [6.946, 0.243, 7.095], [9.843, 0.69, 13.888], [9.681, 9.201, 23.336], [2.677, 2.704, 21.767], [7.926, 5.108, 23.762], [7.93, 1.293, 22.247], [9.675, 2.706, 21.764], [4.428, 1.293, 22.25], [4.312, 5.938, 18.072], [7.984, 1.533, 20.073], [2.677, 7.951, 21.75], [0.929, 10.345, 23.768], [0.862, 3.964, 20.017], [7.932, 10.35, 23.768], [9.679, 5.424, 21.948], [6.18, 9.202, 23.34], [6.178, 10.678, 21.958], [0.93, 6.539, 22.23], [4.397, 4.742, 16.324], [7.918, 6.82, 20.055], [4.426, 10.349, 23.773], [9.618, 6.708, 18.03], [9.684, 7.952, 21.748], [2.679, 3.957, 23.348], [6.178, 3.96, 23.344], [7.927, 2.664, 23.72], [2.573, 2.809, 19.605], [9.677, 3.958, 23.346], [9.68, 10.678, 21.952], [1.893, 1.962, 17.83], [0.898, 10.675, 18.427], [7.809, 5.649, 18.263], [4.43, 2.662, 23.724], [4.449, 2.055, 19.983], [6.168, 8.323, 19.624], [0.929, 1.292, 22.246], [9.775, 2.876, 19.524], [0.916, 9.301, 19.873], [0.929, 7.903, 23.706], [9.682, 8.064, 19.645], [0.929, 5.102, 23.764], [0.636, 2.691, 16.287], [2.516, 6.952, 18.308], [4.085, 7.596, 16.693], [6.179, 5.425, 21.942], [7.932, 7.909, 23.702], [6.174, 2.704, 21.763], [2.681, 5.422, 21.95], [2.793, 8.322, 19.728], [7.93, 6.542, 22.228], [3.708, 9.74, 15.56], [4.43, 5.106, 23.764], [6.214, 6.938, 18.027], [2.678, 9.2, 23.338], [0.915, 1.409, 20.084], [9.911, 8.296, 15.964], [0.924, 2.659, 23.721], [4.474, 6.77, 20.027], [0.765, 6.794, 20.181], [5.828, 4.412, 18.52], [6.181, 7.955, 21.75], [6.958, 2.412, 14.653], [10.273, 3.908, 17.623], [9.743, 1.42, 17.953], [8.155, 4.071, 19.502], [6.694, 1.853, 17.887], [4.432, 7.908, 23.702], [1.449, 8.256, 16.045], [6.313, 2.83, 19.63], [2.679, 10.676, 21.954], [4.114, 2.539, 15.152], [4.485, 9.322, 19.871], [4.429, 6.541, 22.229], [7.984, 10.733, 18.415], [6.088, 3.273, 16.41], [3.928, 4.968, 13.814], [9.194, 4.442, 13.634], [6.733, 0.844, 13.801], [5.988, 8.423, 16.086], [9.764, 9.842, 14.748], [8.024, 9.378, 19.908], [9.735, 9.416, 17.868], [0.997, 5.499, 18.534], [5.873, 6.794, 14.596], [7.852, 3.226, 12.814], [9.942, 2.003, 14.828], [7.578, 4.8, 16.425], [6.485, 9.557, 17.902], [1.668, 1.012, 15.43], [3.022, 4.442, 18.644], [7.955, 5.968, 14.701], [8.427, 0.926, 13.05], [10.042, 6.763, 14.737], [0.102, 5.825, 13.012], [3.251, 0.839, 14.797]]}, "run_times": ["melt and quench of 2 cells with the learned potential PET-MAD, 64 runs (165 atoms): 2,186 to 5,502 s each on 4 vCPUs (AMD EPYC, Intel Xeon).", "r²SCAN relaxation, 128 runs (165 atoms): 105 to 862 s each on 16 vCPUs (AMD EPYC, Intel Xeon).", "HSE06 single point, 4 runs (165 atoms): 472 to 562 s each on 16 vCPUs (AMD EPYC)."]}